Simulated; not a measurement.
{"formula": "Li2Mg3Ir2Al", "space_group": "P-4m2", "property": "electric field gradients and quadrupole couplings", "method": {"name": "r²SCAN", "program": "dft", "known_error": "These runs use's own PAW data, which differ from the ground state's."}, "notes": ["The gradients are for atoms at rest. Vzz is the tensor's principal value of largest size. A coupling is the size of eQVzz/h, for the isotope's tabulated quadrupole moment Q (Stone, IAEA, INDC(NDS)-0833, 2021). A site's number counts its element's sites in the structure's order.", "Spin–orbit coupling is left out, which can move the gradients at and beside Ir. In our tests it moved some heavy elements' by next to nothing, and Bi's in Bi₂Se₃ by over half."], "caution": "Some of these results are doubtful; see the notes after them.", "values": {"sites": {"Li": {"Vzz_1e21_V_per_m2": 0.02}, "Mg1": {"Vzz_1e21_V_per_m2": -0.04, "asymmetry": 0.0, "isotope": "25Mg", "quadrupole_coupling_size_MHz": 0.207, "highest_NQR_line_MHz": 0.062}, "Mg2": {"Vzz_1e21_V_per_m2": -0.11, "asymmetry": 0.0, "isotope": "25Mg", "quadrupole_coupling_size_MHz": 0.524, "highest_NQR_line_MHz": 0.157}, "Mg3": {"Vzz_1e21_V_per_m2": 0.14, "asymmetry": 0.0, "isotope": "25Mg", "quadrupole_coupling_size_MHz": 0.674, "highest_NQR_line_MHz": 0.202}, "Ir": {"Vzz_1e21_V_per_m2": 3.49, "asymmetry": 0.85, "Vzz_axis": "at right angles to c", "isotope": "191Ir", "quadrupole_coupling_size_MHz": 68.9, "highest_NQR_line_MHz": 38.4}, "Al": {"Vzz_1e21_V_per_m2": 0.3, "asymmetry": 0.0, "isotope": "27Al", "quadrupole_coupling_size_MHz": 1.05, "highest_NQR_line_MHz": 0.314}}}, "structure": {"cell": {"a": 4.396, "c": 6.242}, "sites": [["Li", "2g", 0, 0.5, 0.2581], ["Mg", "1a", 0, 0, 0], ["Mg", "1b", 0.5, 0.5, 0], ["Mg", "1c", 0.5, 0.5, 0.5], ["Ir", "2g", 0, 0.5, 0.7321], ["Al", "1d", 0, 0, 0.5]], "relaxed_in": "r²SCAN", "starting_structure": "a guess, made by putting other elements into another crystal's structure, and relaxing or resizing it with learned potentials"}, "ground_state": {"method": "r²SCAN", "program": "dft", "energy_above_hull_meV_per_atom": 2, "magnetic_order": "none"}, "notes_on_the_results": {"notes": ["By Löwdin's projections in the DFT code, Ir's d orbitals hold 8.68 electrons, and dxy + dx²−y² − (dxz + dyz)/2 − dz² is −0.10, with z along the axis of Vzz. These counts move charge from anions to cations, so they compare only between sites with like neighbours, and to about 0.03 electron. A positive imbalance makes Vzz more positive, but uneven p orbitals, which aren't counted, often outweigh it.", "The gradient at Ir is less sure than the known error says.", "At Li, Mg1, Mg2, Mg3 and Al, a coarser mesh of k-points may change the gradient by up to a quarter, or by 0.04 × 10²¹ V/m² where it is small.", "At Li the asymmetry comes out as 0.86, and 7Li's coupling and highest NQR line as 0.015 and 0.008 MHz. Only Vzz is given as a value, and it shows only that the gradient is near zero, since in a metal so small a one may be mostly the k-mesh's noise.", "Where the asymmetry is near 1, Vzz's sign and axis say little."]}, "run_times": {"this_property": ["r²SCAN single point with electric field gradients (8 atoms, 3,042 k-points): 2.9 min on 4 vCPUs (Intel Xeon).", "r²SCAN single point with electric field gradients on a coarser k-mesh as a check (8 atoms, 1,536 k-points): 26 s on 4 vCPUs (Intel Xeon).", "r²SCAN single point (8 atoms, 720 k-points): 31 s on 4 vCPUs (Intel Xeon).", "Together these used 15 vCPU-minutes."]}}